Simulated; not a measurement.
{"formula": "Sr3V2O6", "space_group": "P-1", "property": "effective masses", "method": {"name": "r²SCAN+U without spin–orbit coupling or phonons, as the bare bands' conductivity masses, averaged over each edge's carriers at 300 K", "program": "The DFT code and BoltzTraP2 26.3.1"}, "notes": ["A carrier's mass is the harmonic mean over directions.", "The distance to the next band is the least at one k-point, among the states within 0.1 eV of the edge.", "The moments are held in their order, which a real crystal may have lost at 300 K. Another order, even of nearly the same energy, can halve or double a heavy mass.", "Values are capped at 50 mₑ. A heavier mass is only rough, and the interpolation's noise can make it far too light.", "These masses can depend strongly on the U, and with the same U two codes differed by a quarter in one of our tests. Real carriers in such a crystal may hop as small polarons, which are left out.", "The remaining notes are on the crystal's structure and ground state.", "In our tests on oxides, the gap in r²SCAN with a U missed measured ones by 0.5 eV on average, and was about as often too wide as too narrow.", "r²SCAN+U can choose the wrong magnetic order, or give one to a crystal that really has none.", "With a U, an order of the d orbitals can distort a crystal far more than it really does."], "caution": "Some of these results are doubtful; see the notes after them.", "values": {"electron_mass_mₑ": 10, "electron_masses_by_direction_mₑ": {"at 12° from [111]": 4.2, "at 22° from c": 18, "along [1−10]": "over 50"}, "electron_density_of_states_mass_mₑ": 11, "effective_density_of_conduction_states_at_300_K_per_cm3": 8.7e+20, "distance_to_the_next_conduction_band_of_its_spin_eV": 0.0, "hole_mass_mₑ": 6.7, "hole_masses_by_direction_mₑ": {"at 9° from c": 3.9, "at 14° from [110]": 5.3, "along [1−10]": "over 50"}, "hole_density_of_states_mass_mₑ": 6.4, "effective_density_of_valence_states_at_300_K_per_cm3": 4e+20, "distance_to_the_next_valence_band_of_its_spin_eV": 0.04}, "structure": {"cell": {"a": 6.612, "b": 6.648, "c": 6.663, "alpha": 93.15, "beta": 93.22, "gamma": 93.22}, "sites": [["Sr", "2i", 0.117, 0.7449, 0.3833], ["Sr", "2i", 0.2485, 0.6149, 0.8854], ["Sr", "2i", 0.3819, 0.1181, 0.7536], ["V", "1a", 0, 0, 0], ["V", "1h", 0.5, 0.5, 0.5], ["V", "2i", 0.2519, 0.2447, 0.2533], ["O", "2i", 0.0227, 0.8972, 0.7106], ["O", "2i", 0.0973, 0.2864, 0.9686], ["O", "2i", 0.2128, 0.4044, 0.5339], ["O", "2i", 0.2886, 0.9688, 0.0971], ["O", "2i", 0.4005, 0.528, 0.2132], ["O", "2i", 0.4769, 0.7904, 0.6019]], "relaxed_in": "r²SCAN+U (U = 1 eV on V)", "starting_structure": "a guess, made by putting other elements into another crystal's structure, and relaxing or resizing it with learned potentials"}, "ground_state": {"method": "r²SCAN+U", "program": "dft", "energy_above_hull_meV_per_atom": 0, "magnetic_order": "antiferromagnetic"}, "notes_on_the_results": {"notes": ["Electrons: 4.18 mₑ at 12° from [111], 18.0 at 22° from c and 450 along [1−10], with a harmonic mean of 10.1. Their density-of-states mass, with all bands and valleys, is 10.6 mₑ. At the edge's own wavevector, the next band of its spin lies 0.24 eV higher. Among the states within 0.1 eV of the edge, that vertical distance falls to zero.", "Holes: 3.86 mₑ at 9° from c, 5.30 at 14° from [110] and 520 along [1−10], with a harmonic mean of 6.67. Their density-of-states mass, with all bands and valleys, is 6.37 mₑ. At the edge's own wavevector, the next band of its spin lies 0.20 eV lower. Among the states within 0.1 eV of the edge, that vertical distance falls to about 0.04 eV.", "The gap of these bands, 1.08 eV, is well under HSE06's, 2.48, but HSE06 can overstate the gaps of such compounds, so either may be the nearer.", "The magnetic cell is twice as large as the crystal's primitive cell. That folds the bands, so the next band can be the same one, brought from another wavevector.", "The remaining notes are on the crystal's structure and ground state.", "The crystal's structure is within 0.1 Å of space group C2/c.", "The crystal's relaxation began in space group R-3c with 22 atoms in the primitive cell, and didn't keep that symmetry.", "The lowest calculated mixture of competing phases rests on the fitted energy of V, with which that metal's compounds are usually off by 0.1 eV for each of its atoms, and seldom by over 0.3. Alloys and other metal-rich compounds of V are left out in r²SCAN+U, and one of them might lower the mixture."], "on_the_method": {"known_error": "We have no test on magnets or on bands as narrow as its electrons' and holes', whose masses depend strongly on the functional and the U, and whose real carriers often hop as small polarons."}}, "run_times": {"this_property": ["r²SCAN+U single point with band energies, 5 runs (44 atoms, 64 k-points, spin-polarised): from 2.8 min (bands at 52 k-points) to 7.7 min (bands at 320 k-points) on 16 vCPUs (AMD EPYC), summing to 28 min.", "BoltzTraP2, band interpolation and Boltzmann transport (44 atoms, 16 bands, 365 irreducible k-points): 8 s on 4 vCPUs (AMD EPYC).", "Together these used 7.6 vCPU-hours."]}}